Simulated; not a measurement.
{"property": "binding energies and charge levels of a defect pair", "host": "bulk hexagonal BN", "formula": "BN", "space_group": "P6_3/mmc", "defect": "C on a site of B next to N on a site of B", "symbol": "C_B–N_B", "method": "The defects' values and the gaps are calculated by DFT, and not measured. The main ones are the hybrid HSE06's, with PBE0's and r²SCAN's beside them where those were obtained. The program is the DFT code, a plane-wave PAW code, at 420 eV, with one mean-value k-point in each supercell. In every functional the cell is held at the measured lattice, and the host's sites and the distances between them are r²SCAN's. At each charge r²SCAN relaxed many starts in the small cell (sites, bonds made or broken, spins and random moves), and the best of those in the main cell. HSE06 then relaxed the best few at the charges that might be stable, with further starts where a carrier might settle on one atom. PBE0, whose gap is wider, relaxed HSE06's lowest states again. Charged cells have Kumagai and Oba's correction (Phys. Rev. B 89, 195205), by our own code, with the static permittivity. Band edges are the perfect crystal's in the same functional, a hybrid's from a coarse mesh plus r²SCAN's change to a fine one, and they aren't shifted to the measured gap. As a check of the size, r²SCAN's lowest structures were relaxed again in the large cell. There is no spin–orbit coupling, dispersion term or vibrational energy. Each run's spin is collinear and fixed. Open shells with no net spin were tried only on dangling bonds in a covalent crystal, or where some moments had turned over by themselves. Holes on separate anions were mostly tried only with parallel spins, so their net spin is undecided.", "known_error": "Against 60 measured levels of pairs, most of them in Si and none a deep one in an oxide, this method's HSE06 missed by 0.09 eV on average and by at most 0.42, so close levels or spins may be in the wrong order, and 14 of the 60 came out metastable or at or beyond a band's edge. Against 18 measured binding energies HSE06 missed by 0.21 eV on average and by at most 0.74, nearly always binding too strongly. Other functionals' values weren't checked against measurements. Levels in wide-gap oxides and nitrides are probably less sure, since they move with the share of exact exchange. The large cell moved about 95% of r²SCAN's levels and bindings by 0.09 eV or less, though it tends to move a layered host's further. Searching 61 defects again, with three times the random moves, found a lower state in HSE06 for 5 of them, by 0.2 to 0.5 eV, and at 7 of 183 stable charges.", "definitions": "The two parts are nearest neighbours of their kinds of site, and an interstitial lies beside its partner or on an atom beside it. A binding energy is the separate parts' energy less the pair's, so it's positive where they attract. At a fixed charge the parts share it in the cheapest way that their counted states allow, which may leave a hole (h⁺) or an electron (e⁻) to the crystal. At a given Fermi level each has its own stable charge, and electrons come and go at that level. A neutral defect is the lowest of its neutral state and its charged ones with their carriers given to the crystal, at the band's edge or self-trapped. Each charge has the lowest sites, shape and spin that were found for it, so a level may join states on unlike sites. Levels are thermodynamic. Stable charges, structures and unlabelled values are HSE06's. A level at or just beyond an edge is of a localised state, and may lie inside the real gap, above all where HSE06's is too narrow. Another functional's values are for the same charges, from its own valence band, and may lie outside its own gap. They're left out where no such state was obtained in it, or its lowest isn't counted. A state isn't counted if a carrier has over 30% of its weight spread on the far half of the atoms, so shallow, hydrogen-like levels are missing, and such a donor or acceptor shows as charged across the gap. Nor is one in which the host breaks down at an extreme charge, by joining its anions with more holes than the parts bring or by further atoms leaving their sites, though most that have a milder charge's shape do count, as do most pairs with v_O at +2. Such states weren't searched in full. A state's energy is its cell's less the perfect cell's, with its electrons exchanged at the valence band's top and no reservoir for its atoms. Its nearest atoms are in Å from its middle. An atom's moment is the spin in its share of the cell, which can be a neighbour's dangling bond's. A small v is a vacancy.", "notes_with_values_in_HSE06_unless_they_name_another_method": ["Some of these results are doubtful; see the notes after them."], "band_gap_eV": {"HSE06": 5.55, "PBE0": 6.3, "r2SCAN": 4.79}, "binding_energies": {"at_fixed_charge": [{"reaction": "C_B(+1) + N_B(+1) → C_B–N_B(+2)", "binding_eV": {"HSE06": -1.57, "PBE0": -1.58, "r2SCAN": -1.53, "r2SCAN_in_the_large_cell": -1.6}}, {"reaction": "C_B(+1) + N_B(0) → C_B–N_B(+1)", "binding_eV": {"HSE06": -0.21, "PBE0": -0.21, "r2SCAN": -0.18, "r2SCAN_in_the_large_cell": -0.19}}, {"reaction": "C_B(0) + N_B(0) → C_B–N_B(0)", "binding_eV": {"HSE06": 0.6, "PBE0": 0.61, "r2SCAN": 0.74, "r2SCAN_in_the_large_cell": 0.73}}, {"reaction": "C_B(0) + N_B(-1) → C_B–N_B(-1)", "doubt": "Undecided, since in HSE06 it would move by -0.3 eV with the rearranged states that aren't counted.", "binding_eV": {"HSE06": 1.32, "PBE0": 1.32, "r2SCAN": 1.3, "r2SCAN_in_the_large_cell": 1.31}}, {"reaction": "C_B(-1) + N_B(-1) → C_B–N_B(-2)", "doubt": "Undecided, since in HSE06 it would move by -0.3 eV with the rearranged states that aren't counted.", "binding_eV": {"HSE06": 1.84, "PBE0": 1.85, "r2SCAN": 1.67, "r2SCAN_in_the_large_cell": 1.6}}], "by_fermi_level_in_HSE06": [{"fermi_level": "the valence band's top", "reaction": "C_B(+1) + N_B(+2) + e⁻ → C_B–N_B(+2)", "binding_eV": {"HSE06": -1.8}}, {"fermi_level": "mid-gap", "reaction": "C_B(+1) + N_B(0) → C_B–N_B(+1)", "binding_eV": {"HSE06": -0.21}}, {"fermi_level": "the conduction band's bottom", "reaction": "C_B(-1) + N_B(-1) → C_B–N_B(-2)", "doubt": "Undecided, since in HSE06 it would move by -0.3 eV with the rearranged states that aren't counted.", "binding_eV": {"HSE06": 1.84}}], "between_neutral_defects_in_HSE06": {"binding_eV": {"HSE06": 0.6}, "with_their_carriers_in_the_crystal": []}}, "stable_charges_in_HSE06": [2, 1, 0, -1, -2], "charge_transition_levels": [{"transition": "(+2/+1)", "above_valence_band_eV": {"HSE06": 0.62, "PBE0": 0.98, "r2SCAN": 0.1, "r2SCAN_in_the_large_cell": -0.03}, "below_conduction_band_in_HSE06_eV": 4.93}, {"transition": "(+1/0)", "above_valence_band_eV": {"HSE06": 2.81, "PBE0": 3.18, "r2SCAN": 2.14, "r2SCAN_in_the_large_cell": 2.05}, "below_conduction_band_in_HSE06_eV": 2.74}, {"transition": "(0/-1)", "above_valence_band_eV": {"HSE06": 4.5, "PBE0": 4.89, "r2SCAN": 3.88, "r2SCAN_in_the_large_cell": 3.88}, "below_conduction_band_in_HSE06_eV": 1.05}, {"transition": "(-1/-2)", "above_valence_band_eV": {"HSE06": 4.87, "PBE0": 5.24, "r2SCAN": 4.41, "r2SCAN_in_the_large_cell": 4.48}, "below_conduction_band_in_HSE06_eV": 0.68}], "parts_alone": {"C_B": {"stable_charges_in_HSE06": [1, 0, -1], "charge_transition_levels": [{"transition": "(+1/0)", "above_valence_band_eV": {"HSE06": 3.63, "PBE0": 4.0, "r2SCAN": 3.06, "r2SCAN_in_the_large_cell": 2.97}, "below_conduction_band_in_HSE06_eV": 1.92}, {"transition": "(0/-1)", "above_valence_band_eV": {"HSE06": 5.39, "PBE0": 5.77, "r2SCAN": 4.78, "r2SCAN_in_the_large_cell": 4.77}, "below_conduction_band_in_HSE06_eV": 0.16}]}, "N_B": {"stable_charges_in_HSE06": [2, 1, 0, -1], "charge_transition_levels": [{"transition": "(+2/+1)", "above_valence_band_eV": {"HSE06": 0.23, "PBE0": 0.58, "r2SCAN": -0.11, "r2SCAN_in_the_large_cell": -0.26}, "below_conduction_band_in_HSE06_eV": 5.32}, {"transition": "(+1/0)", "above_valence_band_eV": {"HSE06": 1.98, "PBE0": 2.35, "r2SCAN": 1.45, "r2SCAN_in_the_large_cell": 1.38}, "below_conduction_band_in_HSE06_eV": 3.57}, {"transition": "(0/-1)", "above_valence_band_eV": {"HSE06": 5.22, "PBE0": 5.6, "r2SCAN": 4.44, "r2SCAN_in_the_large_cell": 4.45}, "below_conduction_band_in_HSE06_eV": 0.33}]}}, "states": [{"method": "HSE06", "charge": 3, "stable_for_fermi_levels_eV": null, "net_spin_μB": 0, "structure": "One C lies on a 3-fold site of B, with 3 N at 1.34 to 1.44 Å. One N lies on a 3-fold site of B, with 3 N at 1.32 to 1.39 Å. Those two atoms are 2.48 Å apart.", "energy_eV": {"HSE06": -314.273}, "of_which_Kumagai_Oba_correction_eV": 2.936}, {"method": "HSE06", "charge": 2, "stable_for_fermi_levels_eV": [0.0, 0.62], "net_spin_μB": 1, "structure": "One C lies on a 3-fold site of B, with 3 N at 1.35 to 1.40 Å. One N lies on a 3-fold site of B, with 3 N at 1.37 to 1.42 Å. Those two atoms are 2.46 Å apart. Its largest moments, in μB, are 0.45 on N, 0.15 on N and 0.14 on N.", "energy_eV": {"HSE06": -315.287}, "of_which_Kumagai_Oba_correction_eV": 1.326, "nearest_atoms": ["C 0.62 1.06 0.00", "N -0.62 -1.06 0.00", "N 1.79 0.40 0.00", "N 0.59 2.42 -0.01", "N 0.56 -1.77 -0.01", "N -1.82 -1.74 -0.01", "N -0.59 0.35 -0.01"]}, {"method": "HSE06", "charge": 1, "stable_for_fermi_levels_eV": [0.62, 2.81], "net_spin_μB": 0, "structure": "One N lies 0.41 Å from a 3-fold site of B, with 3 N at 1.44 to 1.50 Å. One C lies on a 3-fold site of B, with 3 N at 1.36 to 1.38 Å. Those two atoms are 2.48 Å apart.", "energy_eV": {"HSE06": -314.664}, "of_which_Kumagai_Oba_correction_eV": 0.332, "nearest_atoms": ["N 0.61 -1.06 0.21", "C -0.61 1.06 -0.21", "N -1.80 0.40 -0.17", "N 0.57 0.37 -0.24", "N -0.60 2.44 -0.23", "N -0.57 -1.77 -0.22", "N 1.82 -1.75 -0.22"]}, {"method": "HSE06", "charge": 0, "stable_for_fermi_levels_eV": [2.81, 4.5], "net_spin_μB": 1, "structure": "One N lies 0.70 Å from a 3-fold site of B, with 2 N at 1.40 to 1.41 Å. One C lies on a 3-fold site of B, with 3 N at 1.28 to 1.42 Å. Those two atoms are 2.89 Å apart. Its largest moments, in μB, are 0.66 on N.", "energy_eV": {"HSE06": -311.853}, "of_which_Kumagai_Oba_correction_eV": 0, "nearest_atoms": ["N 0.61 -1.23 0.44", "C -0.61 1.23 -0.44", "N 0.49 0.64 -0.71", "N -0.68 2.62 -0.26", "N 1.78 -1.80 -0.08", "N -0.58 -1.78 -0.07", "N -1.82 0.50 -0.31"], "next_state_found": {"method": "HSE06", "higher_by_eV": {"HSE06": 0.69}, "net_spin_μB": 1, "structure": "One N lies 0.42 Å from a 3-fold site of B, with 3 N at 1.45 to 1.50 Å. One C lies on a 3-fold site of B, with 3 N at 1.40 to 1.43 Å. Those two atoms are 2.45 Å apart. Its largest moments, in μB, are 0.57 on C."}}, {"method": "HSE06", "charge": -1, "stable_for_fermi_levels_eV": [4.5, 4.87], "net_spin_μB": 0, "structure": "One N lies 0.92 Å from a 3-fold site of B, with 2 N at 1.44 Å. One C lies on a 3-fold site of B, with 3 N at 1.28 to 1.41 Å. Those two atoms are 3.03 Å apart.", "energy_eV": {"HSE06": -307.349}, "of_which_Kumagai_Oba_correction_eV": 0.356, "nearest_atoms": ["N 0.61 -1.27 0.55", "C -0.61 1.27 -0.55", "N 0.47 0.67 -0.85", "N -0.68 2.66 -0.32", "N -1.82 0.54 -0.42", "N 1.80 -1.76 -0.10", "N -0.58 -1.74 -0.10"], "next_state_found": {"method": "HSE06", "higher_by_eV": {"HSE06": 0.92}, "net_spin_μB": 0, "structure": "One N lies between the sites, with 1 N at 1.25 Å and 2 B at 1.54 to 1.64 Å. One C lies on a 3-fold site of B, with 3 N at 1.28 to 1.41 Å. A 3-fold site of B is empty, 2.08 Å from the N and 2.52 Å from the C. Those two atoms are 4.00 Å apart."}}, {"method": "HSE06", "charge": -2, "stable_for_fermi_levels_eV": [4.87, 5.55], "net_spin_μB": 1, "structure": "One N lies between the sites, with 1 N at 1.34 Å and 2 B at 1.48 to 1.55 Å. One C lies on a 3-fold site of B, with 3 N at 1.27 to 1.42 Å. A 3-fold site of B is empty, 2.18 Å from the N and 2.49 Å from the C. Those two atoms are 4.09 Å apart. Its largest moments, in μB, are 0.43 on N and 0.41 on N.", "energy_eV": {"HSE06": -302.478}, "of_which_Kumagai_Oba_correction_eV": 1.316, "nearest_atoms": ["N 1.48 -0.98 0.97", "C -1.36 1.58 -0.51", "N -0.24 0.98 -0.51", "N 1.10 -1.44 -0.24", "N -2.59 0.88 -0.52", "N -1.43 2.99 -0.49", "B 2.33 -0.57 -0.17", "B 1.18 -1.28 2.46", "N -1.46 -1.40 -0.81"], "next_state_found": {"method": "HSE06", "higher_by_eV": {"HSE06": 0.52}, "net_spin_μB": 1, "structure": "One N lies between the sites, with 1 N at 1.47 Å and 3 B at 1.54 to 1.66 Å. One C lies on a 3-fold site of B, with 3 N at 1.27 to 1.42 Å. A 3-fold site of B is empty, 2.10 Å from the N and 2.51 Å from the C. Those two atoms are 4.26 Å apart. Its largest moments, in μB, are 0.41 on N, 0.33 on N and 0.10 on N."}}], "search": {"charges_tried": [-5, -4, -3, -2, -1, 0, 1, 2, 3, 4, 5], "r2SCAN_relaxations_in_the_small_cell": 422, "r2SCAN_relaxations_in_the_main_cell": 49, "HSE06_relaxations": 26}, "host_crystal": {"lattice": "measured (Wyckoff, Crystal Structures, volume 1, 1963), with the atoms relaxed in r²SCAN", "primitive_cell_Å": ["2.5040 0.0000 0.0000", "-1.2520 2.1685 0.0000", "0.0000 0.0000 6.6610"], "atoms_Å": ["B 0.0000 1.4457 1.6652", "B 1.2520 0.7228 4.9958", "N 0.0000 1.4457 4.9958", "N 1.2520 0.7228 1.6652"], "static_permittivity_in_r2SCAN_xx_yy_zz": [6.2, 6.2, 3.1], "supercells": {"small": {"atoms": 96, "nearest_image_Å": 10}, "main": {"atoms": 168, "nearest_image_Å": 12.8, "matrix": [[-2, 3, -1], [-2, 3, 1], [5, 3, -1]], "k_point": [0.23, 0.27, 0.25]}, "large": {"atoms": 344, "nearest_image_Å": 15.9}}}, "notes_on_the_results": {"notes_with_values_in_HSE06_unless_they_name_another_method": ["C_B–N_B(-2) has more electrons than such parts usually hold, near the conduction band, so some may be the host's own.", "As the cell gives it, C_B–N_B would also take the charge -4 within 0.3 eV of the conduction band. That isn't counted, as those electrons may be the host's own, and so may those of any level as near to that band.", "C_B–N_B(-4) has a state in which atoms of the host have left their sites, which isn't counted, whether the host or a guest holds the further electrons. It would lie under the more positive charges for a Fermi level above 5.26 eV.", "No state of C_B(-2) was found, as each relaxation that ended had changed it into other defects or distorted the whole cell.", "N_B(+2) moves, in r²SCAN, by +0.20 eV in the large cell, so its energy isn't converged with the size.", "N_B(-2) has a state in which atoms of the host have left their sites to take the further electrons, which isn't counted. It would lie under the more positive charges for a Fermi level above 5.09 eV.", "N_B(-1) has a state in which atoms of the host have left their sites to take the further electrons, which isn't counted. It would lie under the more positive charges for a Fermi level above 4.90 eV. The state that is given lies 0.33 eV above it."]}, "run_times": ["search of many r²SCAN relaxations, four at a time, in the small cell, 16 runs (96 atoms): 58 to 1,555 s each on 16 vCPUs (AMD EPYC, Intel Xeon).", "r²SCAN relaxation, in the main cell, 50 runs: 36 to 134 s each on 8 vCPUs (AMD EPYC, Intel Xeon).", "HSE06 band edges, in the primitive cell (4 atoms): 6 s on 32 vCPUs (AMD EPYC).", "r²SCAN band edges, in the primitive cell, 2 runs (4 atoms): 7 s each on 32 vCPUs (AMD EPYC).", "HSE06 relaxation, in the main cell, 27 runs: 5 to 20 s each on one H100.", "r²SCAN relaxation, in the large cell, 8 runs: 4 to 8 s each on one H100.", "PBE0 relaxation, in the main cell, 8 runs: 5 to 6 s each on one H100.", "PBE0 band edges, in the primitive cell (4 atoms): 7 s on 32 vCPUs (AMD EPYC)."]}